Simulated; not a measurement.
{"formula": "C18H10F8", "space_group": "P-1", "property": "electric field gradients and quadrupole couplings", "method": {"name": "r²SCAN+rVV10", "program": "dft", "known_error": "In our tests on 74 crystals, 83 quadrupole couplings of various elements lay typically 10% from the measured ones, and within 25% four times in five, though small ones can be far off."}, "notes": ["The gradients are for atoms at rest. Vzz is the tensor's principal value of largest size. A coupling is the size of eQVzz/h, for the isotope's tabulated quadrupole moment Q (Stone, IAEA, INDC(NDS)-0833, 2021). A site's number counts its element's sites in the structure's order.", "Our tests had no ²H. Where water or a CH₃, NH₃ or NH₄ group turns, a measured coupling is an average, and can be far smaller.", "The remaining notes are on the crystal's structure and ground state.", "In a crystal of molecules, the gap in r²SCAN+rVV10 was typically 35 to 45% narrower than by G₀W₀ in our tests."], "caution": "Some of these results are doubtful; see the notes after them.", "structure": {"cell": {"a": 4.716, "b": 7.601, "c": 10.931, "alpha": 104.68, "beta": 96.3, "gamma": 103.74}, "sites": [["C", "2i", 0.0374, 0.4042, 0.3531], ["C", "2i", 0.0536, 0.2554, 0.4014], ["C", "2i", 0.1205, 0.0087, 0.0487], ["C", "2i", 0.1581, 0.9178, 0.6421], ["C", "2i", 0.2012, 0.6216, 0.7427], ["C", "2i", 0.2117, 0.4591, 0.7957], ["C", "2i", 0.3281, 0.1749, 0.1078], ["C", "2i", 0.3929, 0.9414, 0.7378], ["C", "2i", 0.4232, 0.7959, 0.7915], ["H", "2i", 0.1312, 0.8801, 0.073], ["H", "2i", 0.14, 0.0321, 0.6024], ["H", "2i", 0.2093, 0.5366, 0.3894], ["H", "2i", 0.305, 0.2961, 0.0767], ["H", "2i", 0.4419, 0.923, 0.2285], ["F", "2i", 0.0178, 0.695, 0.2621], ["F", "2i", 0.2029, 0.5019, 0.9227], ["F", "2i", 0.2847, 0.2808, 0.495], ["F", "2i", 0.4606, 0.4023, 0.7819]], "relaxed_in": "r²SCAN+rVV10", "starting_structure": "a measured one from the Crystallography Open Database"}, "values": {"sites": {"C1": {"Vzz_1e21_V_per_m2": 2.46, "asymmetry": 0.16}, "C2": {"Vzz_1e21_V_per_m2": -4.36, "asymmetry": 0.9}, "C3": {"Vzz_1e21_V_per_m2": 2.99, "asymmetry": 0.35}, "C4": {"Vzz_1e21_V_per_m2": 2.65, "asymmetry": 0.2}, "C5": {"Vzz_1e21_V_per_m2": -1.62, "asymmetry": 0.47}, "C6": {"Vzz_1e21_V_per_m2": -4.14, "asymmetry": 0.06}, "C7": {"Vzz_1e21_V_per_m2": 2.46, "asymmetry": 0.52}, "C8": {"Vzz_1e21_V_per_m2": 2.95, "asymmetry": 0.09}, "C9": {"Vzz_1e21_V_per_m2": 2.49, "asymmetry": 0.2}, "H1": {"Vzz_1e21_V_per_m2": 2.83, "asymmetry": 0.07, "Vzz_axis": "towards a neighbouring C", "isotope": "2H", "quadrupole_coupling_size_MHz": 0.195, "highest_NQR_line_MHz": 0.15}, "H2": {"Vzz_1e21_V_per_m2": 2.89, "asymmetry": 0.07, "Vzz_axis": "towards a neighbouring C", "isotope": "2H", "quadrupole_coupling_size_MHz": 0.2, "highest_NQR_line_MHz": 0.153}, "H3": {"Vzz_1e21_V_per_m2": 2.88, "asymmetry": 0.06, "Vzz_axis": "towards a neighbouring C", "isotope": "2H", "quadrupole_coupling_size_MHz": 0.199, "highest_NQR_line_MHz": 0.152}, "H4": {"Vzz_1e21_V_per_m2": 2.83, "asymmetry": 0.11, "Vzz_axis": "towards a neighbouring C", "isotope": "2H", "quadrupole_coupling_size_MHz": 0.195, "highest_NQR_line_MHz": 0.152}, "H5": {"Vzz_1e21_V_per_m2": 2.9, "asymmetry": 0.07, "Vzz_axis": "towards a neighbouring C", "isotope": "2H", "quadrupole_coupling_size_MHz": 0.2, "highest_NQR_line_MHz": 0.154}, "F1": {"Vzz_1e21_V_per_m2": 27.2, "asymmetry": 0.04}, "F2": {"Vzz_1e21_V_per_m2": 27.2, "asymmetry": 0.04}, "F3": {"Vzz_1e21_V_per_m2": 27.3, "asymmetry": 0.17}, "F4": {"Vzz_1e21_V_per_m2": 27.2, "asymmetry": 0.05}}}, "ground_state": {"method": "r²SCAN+rVV10", "program": "dft", "energy_above_hull_meV_per_atom": 262, "magnetic_order": "none"}, "notes_on_the_results": {"notes": ["Where the asymmetry is near 1, Vzz's sign and axis say little.", "The remaining notes are on the crystal's structure and ground state.", "Its volume ends 5% smaller than in the measured structure from which it began. The calculation leaves out thermal and zero-point expansion."]}, "run_times": {"this_property": ["r²SCAN+rVV10 single point with electric field gradients (36 atoms, 120 k-points): 16 s on 16 vCPUs (AMD EPYC)."]}}